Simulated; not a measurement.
{"formula": "Rh2MoO6", "space_group": "P4_2/mnm", "property": "plasma frequency and Fermi velocity", "method": {"name": "r²SCAN", "program": "The DFT code and BoltzTraP2 26.3.1", "known_error": "In our tests on 28 metals, its plasma frequencies missed the measured ones by 13% in the median and were mostly too high, most of all in the magnets Fe and FeSn, at 1.7 and 2.6 times the measured."}, "notes": ["BoltzTraP2 interpolated the bands from 256 irreducible k-points. The sums over the Fermi surface are at 300 K, without spin–orbit coupling. The plasma frequency is Drude's, unscreened. All electrons are taken to have one mean free path λ, which isn't calculated. Correlations that make electrons heavier are left out."], "caution": "Some of these results are doubtful; see the notes after them.", "structure": {"cell": {"a": 4.61, "c": 9.07}, "sites": [["Rh", "4e", 0, 0, 0.3314], ["Mo", "2a", 0, 0, 0], ["O", "4f", 0.3019, 0.3019, 0], ["O", "8j", 0.3033, 0.3033, 0.3435]], "relaxed_in": "r²SCAN", "starting_structure": "a measured one from the Crystallography Open Database"}, "values": {"plasma_frequency_eV": 1.15, "rms_fermi_velocity_1e5_m_per_s": 1.45, "resistivity_times_mean_free_path_1e-16_ohm_m2": 62.6, "lowest_plasma_frequency_eV": 1.11, "highest_plasma_frequency_eV": 1.24, "resistivity_times_mean_free_path_along_best_axis_1e-16_ohm_m2": 51.4, "resistivity_times_mean_free_path_along_worst_axis_1e-16_ohm_m2": 70.3}, "ground_state": {"method": "r²SCAN", "program": "dft", "energy_above_hull_meV_per_atom": 0, "magnetic_order": "none"}, "notes_on_the_results": {"notes": ["The plasma frequency is 1.11 eV in the ab plane and 1.24 along c, with a root mean square of 1.15.", "The resistivity times λ is 70.3 × 10⁻¹⁶ Ω m² in the ab plane and 51.4 along c, with a harmonic mean of 62.6.", "In this method it has few carriers, whose number rests on a slight overlap of the bands, so these figures are only rough."]}, "run_times": {"this_property": ["r²SCAN single point with band energies, 5 runs (18 atoms, 216 k-points): from 9 s (bands at 50 k-points) to 18 s (bands at 320 k-points) on 16 vCPUs, summing to 68 s.", "BoltzTraP2, band interpolation and Boltzmann transport, 3 runs (18 atoms, 5 bands): from 2 s (50 irreducible k-points) to 2 s (256 irreducible k-points) on 4 vCPUs (AMD EPYC), summing to 6 s.", "Together these used 19 vCPU-minutes."]}}